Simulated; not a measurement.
{"formula": "RbGaSbH", "space_group": "P3m1", "property": "band gap", "method": {"name": "HSE06, without phonons or spin–orbit coupling, but for the values that name the coupling", "program": "dft", "known_error": "In our tests on 150 semiconductors to which it gave 1 to 4 eV, HSE06 missed the measured gap by 0.3 eV on average, and was up to about 1 eV too narrow in ionic ones."}, "notes": ["The change that spin–orbit coupling makes to the gap is from HSE06 made self-consistent with it.", "In our tests on 16 gaps under 4 eV, HSE06 with the coupling was 0.2 eV narrower than measured on average, and it can be 1 eV narrower in an ionic crystal."], "structure": {"cell": {"a": 4.378, "c": 6.194}, "sites": [["Rb", "1a", 0, 0, 0], ["Ga", "1b", "1/3", "2/3", 0.4144], ["Sb", "1c", "2/3", "1/3", 0.5585], ["H", "1b", "1/3", "2/3", 0.1522]], "relaxed_in": "r²SCAN+rVV10", "starting_structure": "a calculated one from the Alexandria database"}, "values": {"band_gap_eV": 1.44, "gap_type": "direct", "valence_top_at": "A", "conduction_bottom_at": "A", "least_direct_gap_eV": 1.44, "band_gap_with_spin_orbit_eV": 1.23, "least_direct_gap_with_spin_orbit_eV": 1.23}, "ground_state": {"method": "r²SCAN+rVV10", "program": "dft", "energy_above_hull_meV_per_atom": 0, "band_gap_eV": 1.1, "band_gap_with_spin_orbit_eV": 0.91, "magnetic_order": "none"}, "run_times": {"this_property": ["HSE06 single point (4 atoms, 144 k-points): 13 s on 16 vCPUs (Intel Xeon).", "HSE06 single point with band energies (4 atoms, 36 k-points, bands at 1 k-point): 4 s on 16 vCPUs (AMD EPYC).", "HSE06+SOC single point with band energies (4 atoms, 36 k-points, bands at 1 k-point): 32 s on 16 vCPUs (Intel Xeon).", "Together these used 13 vCPU-minutes."]}}